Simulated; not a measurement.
{"formula": "Sc4SnBiO", "space_group": "Cmcm", "property": "Bader charges", "method": {"name": "r²SCAN, with Bader's analysis of the density", "program": "our DFT code", "known_error": "In our tests on over 100 crystals, our DFT code's and VASP's mean charges of an element differed by 0.01 e in the median, and by about 0.3 e at most, in perchlorates, where our DFT code's match a calculation with all the electrons."}, "notes": ["A Bader charge is not an oxidation state: in a salt it's usually smaller, and in an alloy it also counts how the atoms share the space.", "Our own script averages the atoms' charges, and gives any maximum of the density on a bond between two like atoms of a non-metal or metalloid to those atoms.", "Electrons between the atoms, as in an electride, count as an atom's unless the density has a maximum there.", "The values leave out spin–orbit coupling."], "caution": "The crystal's structure or ground state is in some doubt; see the notes after the results.", "structure": {"cell": {"a": 6.024, "b": 15.925, "c": 6.018}, "sites": [["Sc", "4c", 0, 0.0734, 0.25], ["Sc", "4c", 0, 0.4166, 0.25], ["Sc", "8d", 0.25, 0.25, 0], ["Sn", "4c", 0, 0.8889, 0.25], ["Bi", "4c", 0, 0.6066, 0.25], ["O", "4c", 0, 0.2567, 0.25]], "relaxed_in": "r²SCAN", "starting_structure": "a calculated one from the Alexandria database"}, "values": {"mean_charges_e": {"Sc": 1.44, "Sn": -2.27, "Bi": -1.96, "O": -1.52}, "mean_basin_volumes_Å3": {"Sc": 12.7, "Sn": 40.3, "Bi": 40.4, "O": 12.8}}, "ground_state": {"method": "r²SCAN", "program": "our DFT code", "energy_above_hull_meV_per_atom": 85, "magnetic_order": "ferromagnetic", "kind_of_order_is_decided_in_this_method": false}, "notes_on_the_results": {"notes": ["The remaining notes are on the crystal's structure and ground state.", "The magnetic order is undecided, since the lowest states are too close to rank with confidence. DFT often gives a metal weak moments that the real one lacks, so this one's may not be real."]}, "run_times": {"this_property": ["Our DFT code, r²SCAN single point with Bader charges (14 atoms, 288 k-points, spin-polarised): 40 s on 16 vCPUs (AMD EPYC)."]}}